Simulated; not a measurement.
{"formula": "Sn2GeTe3", "space_group": "Pm", "property": "Mössbauer parameters", "of": {"nucleus": "119Sn"}, "method": {"name": "r²SCAN+rVV10", "program": "dft", "known_error": "In our tests its isomer shifts missed 27 measured ones by 0.12 mm/s on average, and its splittings were typically a quarter off, and too large for tin(II)."}, "notes": ["The parameters are for atoms at rest. Velocities are for the γ ray of 23.87 keV. The splitting has the sign of eQVzz, for the excited level's tabulated quadrupole moment Q of −132 mb (Stone, IAEA, INDC(NDS)-0833, 2021). A site's number counts its element's sites in the structure's order.", "The isomer shift is against CaSnO₃ or SnO₂, from the density at the nucleus by a straight line that is fitted to the measured shifts of 27 sites. How well it ranks similar crystals hasn't been tested.", "Spin–orbit coupling is left out, which can move the gradients at and beside Sn and Te. In our tests it moved some heavy elements' by next to nothing, and Bi's in Bi₂Se₃ by over half.", "Where the asymmetry is near 1, the signs and Vzz's axis say little.", "The remaining notes are on the crystal's structure and ground state.", "The ground state's band edges weren't searched for again with spin–orbit coupling, so its gap with that may be too wide. The ground state's two gaps alone don't show whether spin–orbit coupling has inverted the bands."], "caution": "The crystal's structure or ground state is in some doubt; see the notes after the results.", "values": {"sites": {"Sn1": {"isomer_shift_mm_per_s": 3.43, "quadrupole_splitting_mm_per_s": 0.09, "Vzz_1e21_V_per_m2": -1.05, "asymmetry": 0.16, "Vzz_axis": "at 56° to its shortest bond (to Te)"}, "Sn2": {"isomer_shift_mm_per_s": 3.43, "quadrupole_splitting_mm_per_s": 0.09, "Vzz_1e21_V_per_m2": -1.04, "asymmetry": 0.01, "Vzz_axis": "at 54° to its shortest bond (to Te)"}, "Sn3": {"isomer_shift_mm_per_s": 3.44, "quadrupole_splitting_mm_per_s": 0.08, "Vzz_1e21_V_per_m2": -0.93, "asymmetry": 0.1, "Vzz_axis": "at 56° to its shortest bond (to Te)"}, "Sn4": {"isomer_shift_mm_per_s": 3.43, "quadrupole_splitting_mm_per_s": 0.05, "Vzz_1e21_V_per_m2": -0.52, "asymmetry": 0.81, "Vzz_axis": "at 64° to its shortest bond (to Te)"}, "Sn5": {"isomer_shift_mm_per_s": 3.43, "quadrupole_splitting_mm_per_s": 0.07, "Vzz_1e21_V_per_m2": -0.77, "asymmetry": 0.55, "Vzz_axis": "at 48° to its shortest bond (to Te)"}, "Sn6": {"isomer_shift_mm_per_s": 3.43, "quadrupole_splitting_mm_per_s": 0.07, "Vzz_1e21_V_per_m2": -0.84, "asymmetry": 0.08, "Vzz_axis": "at 45° to its shortest bond (to Te)"}, "Sn7": {"isomer_shift_mm_per_s": 3.41, "quadrupole_splitting_mm_per_s": 0.18, "Vzz_1e21_V_per_m2": -2.12, "asymmetry": 0.04, "Vzz_axis": "at 56° to its shortest bond (to Te)"}, "Sn8": {"isomer_shift_mm_per_s": 3.4, "quadrupole_splitting_mm_per_s": 0.2, "Vzz_1e21_V_per_m2": -2.41, "asymmetry": 0.03, "Vzz_axis": "at 51° to its shortest bond (to Te)"}}, "mean_isomer_shift_mm_per_s": 3.42}, "structure": {"cell": {"a": 12.523, "b": 4.368, "c": 13.471, "beta": 91.91}, "sites": [["Sn", "1a", 0, 0, 0], ["Sn", "1a", 0.0003, 0, 0.6657], ["Sn", "1a", 0.0038, 0, 0.3346], ["Sn", "1a", 0.5011, 0, 0.6713], ["Sn", "1a", 0.5035, 0, 0.0046], ["Sn", "1a", 0.5062, 0, 0.3382], ["Sn", "1b", 0.2552, 0.5, 0.8269], ["Sn", "1b", 0.2573, 0.5, 0.1689], ["Ge", "1b", 0.2661, 0.5, 0.4959], ["Ge", "1b", 0.758, 0.5, 0.8208], ["Ge", "1b", 0.7598, 0.5, 0.1554], ["Ge", "1b", 0.7633, 0.5, 0.4884], ["Te", "1a", 0.2434, 0, 0.67], ["Te", "1a", 0.2441, 0, 0.0126], ["Te", "1a", 0.2476, 0, 0.3556], ["Te", "1a", 0.7442, 0, 0.684], ["Te", "1a", 0.7457, 0, 0.0186], ["Te", "1a", 0.7482, 0, 0.3516], ["Te", "1b", 0.4903, 0.5, 0.513], ["Te", "1b", 0.4973, 0.5, 0.8465], ["Te", "1b", 0.4996, 0.5, 0.1806], ["Te", "1b", 0.9851, 0.5, 0.8421], ["Te", "1b", 0.9873, 0.5, 0.1763], ["Te", "1b", 0.9871, 0.5, 0.5087]], "relaxed_in": "r²SCAN+rVV10", "starting_structure": "a calculated one from the Alexandria database"}, "ground_state": {"method": "r²SCAN+rVV10", "program": "dft", "energy_above_hull_meV_per_atom": 24, "magnetic_order": "none"}, "notes_on_the_results": {"notes": ["By Löwdin's projections, Sn1's valence shell holds 1.86 s and 2.01 p electrons, of which the p orbital along the axis of Vzz holds 0.68 electrons, and the two across it 0.66 each on average; Sn7's valence shell holds 1.87 s and 2.01 p electrons, of which the p orbital along the axis of Vzz holds 0.70 electrons, and the two across it 0.66 each on average; Sn8's valence shell holds 1.86 s and 2.01 p electrons, of which the p orbital along the axis of Vzz holds 0.70 electrons, and the two across it 0.66 each on average. These counts move charge from anions to cations, so they compare only between sites with like neighbours, and to about 0.03 electron. In our tests an imbalance of under 0.2 electron followed the gradient poorly. In a few test crystals an s electron was worth about +3.6 mm/s of shift, and a p electron −0.4.", "The remaining notes are on the crystal's structure and ground state.", "In r²SCAN+rVV10, a gap as narrow as this crystal's is often half the real one, or less."]}, "run_times": {"this_property": ["r²SCAN+rVV10 single point with electric field gradients (24 atoms, 60 k-points): 50 s on 16 vCPUs (Intel Xeon).", "r²SCAN+rVV10 single point (24 atoms, 60 k-points): 78 s on 16 vCPUs (Intel Xeon).", "Together these used 34 vCPU-minutes."]}}